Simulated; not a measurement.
{"formula": "CeFe4Al8", "space_group": "I4/mmm", "property": "magnetic ground state among collinear orders", "method": {"name": "r²SCAN", "program": "dft", "known_error": "On metals of V to Ni other than oxides and halides in our tests, it told rightly whether a magnet has a net moment or is an antiferromagnet in 82 of 96, made strong magnets' net moments 14% too large on average, and gave moments to 13 of 22 that have no magnetic order."}, "notes": ["The moments are spins alone, and a site's is that within a sphere whose radius is about 0.4 of its atom's shortest bond.", "The polarisation is averaged over about 0.1 eV.", "Moments that are too large can reverse the polarisation's sign, as they do in iron.", "r²SCAN leaves the 4f electron of trivalent Ce at the Fermi level, which can make an insulator a metal. A partly filled 4f shell has several states in r²SCAN, and a calculation can end in one that is up to 0.1 eV per atom above the lowest.", "In our tests r²SCAN made most magnetic metals' net moments too large, a few by over half. A weak moment can be several times too large, and even a large one may not be real."], "caution": "Some of these results are doubtful; see the notes after them.", "values": {"magnetic_order": "ferrimagnetic", "kind_of_order_is_decided_in_this_method": true, "net_moment_μB_per_formula_unit": 0.29, "magnetisation_T": 0.018, "site_moments_μB": {"Ce": 0.29, "Fe": [2.11, -2.11]}, "spin_polarisation_at_fermi_level_percent": 1, "list_of_orders": [{"order": "the ground state's order (spins opposed in none of the Fe–Fe pairs at 2.49 Å, all at 4.40 Å and half of the Ce–Fe pairs at 3.35 Å)", "energy_meV_per_magnetic_atom": -10.4}, {"order": "Ce opposed to Fe (spins opposed in none of the Fe–Fe pairs at 2.49 Å, none at 4.40 Å and all of the Ce–Fe pairs at 3.35 Å) (0.8 μB on Ce)", "energy_meV_per_magnetic_atom": 0}, {"order": "spins opposed in none of the Fe–Fe pairs at 2.49 Å, half at 4.40 Å and half of the Ce–Fe pairs at 3.35 Å (0.4 μB on Ce)", "energy_meV_per_magnetic_atom": 1.1}, {"order": "spins opposed in all of the Fe–Fe pairs at 2.49 Å, all at 4.40 Å and half of the Ce–Fe pairs at 3.35 Å (0.4 μB on Ce)", "energy_meV_per_magnetic_atom": 227}]}, "structure": {"cell": {"a": 8.799, "c": 4.982}, "sites": [["Ce", "2a", 0, 0, 0], ["Fe", "8f", 0.25, 0.25, 0.25], ["Al", "8i", 0.3451, 0, 0], ["Al", "8j", 0.2769, 0.5, 0]], "relaxed_in": "r²SCAN", "starting_structure": "a calculated one from the Materials Project"}, "ground_state": {"method": "r²SCAN", "program": "dft", "energy_above_hull_meV_per_atom": 0}, "notes_on_the_results": {"notes": ["By their coarse meshes of k-points, the list's energies can be several meV off.", "Spins are parallel out to 2.49 Å, and opposed in all of the Fe–Fe pairs at 4.40 Å and in none at 4.98 Å.", "This is the lowest state found from 17 collinear starts. The list's distances and energies, per Fe, are from rougher runs with fewer k-points, on the structure relaxed from parallel spins. With the two compared states relaxed and with the full k-points, this state lies 10.3 meV per Fe below the state that parallel spins led to. Some spins of a parallel start turned over by themselves, so there is no relaxed parallel state to compare with. The list leaves out further states, from +96 up."]}}